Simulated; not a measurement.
{"formula": "Mg5In6", "space_group": "P-1", "property": "optical response and colour of a metal", "method": {"name": "r²SCAN", "program": "dft", "known_error": "In our tests on 21 metals, its reflectance near 633 nm missed the measured one by 4 percentage points in the median, but by 19 to 28 in copper, TiN and AuAl₂, and in an earlier test by 38 in VN."}, "notes": ["The spectrum is that of independent particles, without local fields or spin–orbit coupling. The free electrons' damping isn't calculated, but taken as 0.1 eV. The transitions between bands are smeared by 0.1 eV, and their lifetimes, which would smooth peaks and dips, are left out.", "A reflectance is a flat surface's at normal incidence, and the colour is that of its mirror reflection in daylight. They and ε are means over polarisations. The film is free-standing and has that mean ε, and the sunlight is AM1.5G. The sphere is far smaller than the wavelength, and a value for a range is a mean over photon energy. The dip is the lowest clear local minimum from 390 to 750 nm, and its place is only rough.", "The lowest plasmon is taken as the first energy at which ε₁ rises through zero with an ε₂ under 2, or under 5 if that zero is sharp. The strongest peak of energy loss can lie far higher. Over 8 eV ε₁ often grazes zero, so the plasmon can be many eV wide, and another zero could have counted. Its energy hasn't been tested against measurement.", "The remaining notes are on the crystal's structure and ground state.", "The crystal's structure is within 0.1 Å of space group C2/m."], "values": {"unscreened_plasma_energy_of_free_electrons_eV": 7.87, "least_unscreened_plasma_energy_over_polarisations_eV": 7.24, "polarisation_of_plasmon_and_onset": "in the direction in which the crystal conducts best", "lowest_plasmon_eV": 11.38, "interband_onset_eV": null, "reflectance_percent": {"450 nm": 79, "550 nm": 74, "633 nm": 71, "650 nm": 71}, "permittivity_at_633_nm": {"ε1": -18, "ε2": 19}, "dip_in_reflectance": {"wavelength_nm": 630, "reflectance_percent": 71}, "interband_ε2": {"0.5 eV": 72, "0.75 eV": 30, "1 eV": 25, "1.25 eV": 29, "1.5 eV": 21, "2 eV": 19, "3 eV": 9.6, "5 eV": 1.6}, "plasmonic_quality_−ε1/ε2_at_633_nm": 0.91, "colour_CIELAB": {"L*": 89, "a*": -1, "b*": -3, "C*": 4}, "sunlight_absorbed_by_an_opaque_piece_percent": 19, "daylight_through_a_10_nm_film_percent": 17, "width_of_hyperbolic_range_eV": 0.0, "absorption_of_a_small_sphere_in_water_um2_per_um3": {"400 to 700 nm": 8.5, "700 to 1350 nm": 2.6}, "mean_interband_ε2_from_800_to_2500_nm": 31}, "structure": {"cell": {"a": 5.42, "b": 6.35, "c": 8.278, "alpha": 112.37, "beta": 91.09, "gamma": 89.9}, "sites": [["Mg", "1a", 0, 0, 0], ["Mg", "2i", 0.3213, 0.3369, 0.674], ["Mg", "2i", 0.3337, 0.8331, 0.6667], ["In", "2i", 0.1681, 0.4184, 0.3291], ["In", "2i", 0.1685, 0.9113, 0.3294], ["In", "2i", 0.5005, 0.745, 1]], "relaxed_in": "r²SCAN", "starting_structure": "a calculated one from the Alexandria database"}, "ground_state": {"method": "r²SCAN", "program": "dft", "energy_above_hull_meV_per_atom": 22, "magnetic_order": "none"}, "notes_on_the_results": {"notes": ["The free electrons' plasma energy is 7.87 eV (8.3 along b, 8.0 at 35° from c and 7.2 at 30° from a). The plasmon is given for light polarised in the direction in which the crystal conducts best. With the transitions between bands, the lowest plasmon lies at 11.38 eV, where that polarisation's ε₁ rises through zero and ε₂, with the free electrons' part, is 0.10.", "For light polarised in the direction in which the crystal conducts best, the ε₂ of the transitions between bands is already over 1 at 0.3 eV, the lowest energy that is looked at, so no onset is given. A clear window, in which it stays under 1 just above the plasmon, is looked for only where the plasmon lies under 5 eV.", "At 633 nm, by axis, ε is −29 + 23i at 43° from c, −23 + 17i along b and −1.1 + 18i at 38° from a. Depending on the polarisation, the reflectance runs from 53 to 81%, a contrast of 28 points.", "The absorption of a small sphere of it in water has no strong, clear peak between 0.5 and 5 eV, but rises to 127 μm² per μm³ by 5 eV. The sphere's plasmon needs ε₁ near −3.5 and a small ε₂."]}, "run_times": {"this_property": ["r²SCAN single point with independent-particle optics (11 atoms, 240 k-points, 120-point k-mesh for the optics, 141 bands, k·p interpolation between the k-points): 54 s on 16 vCPUs (AMD EPYC)."]}}